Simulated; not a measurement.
{"formula": "MnCu6Sn", "space_group": "Amm2", "property": "altermagnetism and spin splitting", "method": {"name": "r²SCAN", "program": "dft", "known_error": "Its classing of a given order agreed with a second analysis for all 137 antiferromagnets in our tests, so it is as sure as the calculated order and structure."}, "notes": ["The values leave out spin–orbit coupling.", "The remaining notes are on the crystal's structure and ground state.", "r²SCAN can give a metal moments that are too large, or that the real one lacks, and can choose the wrong order."], "values": {"is_altermagnet": false, "largest_spin_moment_within_a_sphere_μB": 4.03}, "structure": {"cell": {"a": 4.181, "b": 5.911, "c": 8.581}, "sites": [["Mn", "2a", 0, 0, 0], ["Cu", "2a", 0, 0, 0.4722], ["Cu", "2b", 0.5, 0, 0.8024], ["Cu", "4d", 0, 0.2108, 0.7305], ["Cu", "4e", 0.5, 0.2177, 0.5359], ["Sn", "2b", 0.5, 0, 0.2664]], "relaxed_in": "r²SCAN", "starting_structure": "a calculated one from the Alexandria database"}, "ground_state": {"method": "r²SCAN", "program": "dft", "energy_above_hull_meV_per_atom": 69, "magnetic_order": "antiferromagnetic"}, "notes_on_the_results": {"notes": ["In the calculated order, spins are opposed in all of the Mn–Mn pairs at 4.18 Å and in all at 5.21 Å. The real crystal's pattern can be another.", "It isn't an altermagnet, since a translation takes one spin's atoms to the other's, which makes the two spins' bands the same at every k-point. None of the orders that were searched is one."]}}